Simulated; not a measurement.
{"formula": "ZrTaMn4", "space_group": "R3m", "property": "optical response and colour of a metal", "method": {"name": "r²SCAN", "program": "dft", "known_error": "In our tests on 21 metals, its reflectance near 633 nm missed the measured one by 4 percentage points in the median, but by 19 to 28 in copper, TiN and AuAl₂, and in an earlier test by 38 in VN."}, "notes": ["The spectrum is that of independent particles, without local fields or spin–orbit coupling. The free electrons' damping isn't calculated, but taken as 0.1 eV. The transitions between bands are smeared by 0.1 eV, and their lifetimes, which would smooth peaks and dips, are left out.", "A reflectance is a flat surface's at normal incidence, and the colour is that of its mirror reflection in daylight. They and ε are means over polarisations. The film is free-standing and has that mean ε, and the sunlight is AM1.5G. The sphere is far smaller than the wavelength, and a value for a range is a mean over photon energy.", "These are the figures of the magnetic order that is given, and can change much with that order. The plasma energy and colour can be far off if the moments are false.", "The lowest plasmon is taken as the first energy at which ε₁ rises through zero with an ε₂ under 2, or under 5 if that zero is sharp. The strongest peak of energy loss can lie far higher. Over 8 eV ε₁ often grazes zero, so the plasmon can be many eV wide, and another zero could have counted. Its energy hasn't been tested against measurement.", "The remaining notes are on the crystal's structure and ground state.", "r²SCAN can give a metal moments that are too large, or that the real one lacks, and can choose the wrong order.", "r²SCAN's large moments on Mn made several metals' volumes over 5% too large in our tests."], "values": {"unscreened_plasma_energy_of_free_electrons_eV": 3.05, "least_unscreened_plasma_energy_over_polarisations_eV": 2.89, "polarisation_of_plasmon_and_onset": "along c", "lowest_plasmon_eV": 8.77, "interband_onset_eV": null, "reflectance_percent": {"450 nm": 53, "550 nm": 54, "633 nm": 56, "650 nm": 55}, "permittivity_at_633_nm": {"ε1": 3.8, "ε2": 26}, "interband_ε2": {"0.5 eV": 60, "0.75 eV": 40, "1 eV": 34, "1.25 eV": 31, "1.5 eV": 27, "2 eV": 25, "3 eV": 17, "5 eV": 11}, "colour_CIELAB": {"L*": 79, "a*": 1, "b*": 2, "C*": 2}, "sunlight_absorbed_by_an_opaque_piece_percent": 43, "daylight_through_a_10_nm_film_percent": 19, "width_of_hyperbolic_range_eV": 0.0, "absorption_of_a_small_sphere_in_water_um2_per_um3": {"400 to 700 nm": 12, "700 to 1350 nm": 4.4}, "mean_interband_ε2_from_800_to_2500_nm": 36}, "structure": {"cell": {"a": 5.161, "c": 12.023}, "sites": [["Zr", "3a", 0, 0, 0], ["Ta", "3a", 0, 0, 0.2536], ["Mn", "3a", 0, 0, 0.6268], ["Mn", "9b", 0.1662, 0.8338, 0.4605]], "relaxed_in": "r²SCAN", "starting_structure": "a calculated one from the Alexandria database"}, "ground_state": {"method": "r²SCAN", "program": "dft", "energy_above_hull_meV_per_atom": 68, "magnetic_order": "ferrimagnetic"}, "notes_on_the_results": {"notes": ["The free electrons' plasma energy is 3.05 eV (2.9 across c and 3.3 along c). The plasmon is given for light polarised along c, where the crystal conducts best. That polarisation's ε₁ first rises through zero at 0.90 eV, but with an ε₂ of 41 that is too damped to count as a plasmon. The lowest zero that is sharp, or has little loss, is the plasmon at 8.77 eV.", "For light polarised along c, the ε₂ of the transitions between bands is already over 1 at 0.3 eV, the lowest energy that is looked at, so no onset is given. A clear window, in which it stays under 1 just above the plasmon, is looked for only where the plasmon lies under 5 eV.", "At 633 nm, depending on the polarisation, it reflects 57% across c and 53% along c, a contrast of 4 points.", "The absorption of a small sphere of it in water has no strong, clear peak between 0.5 and 5 eV, but rises to 49 μm² per μm³ by 5 eV. The sphere's plasmon needs ε₁ near −3.5 and a small ε₂.", "From 2.65 eV to 3.02 eV, ε₁ is negative for one polarisation and positive for another, and that is the widest of several such stretches. But to count as hyperbolic it has to be larger in size than ε₂ in both, and no such range is 0.05 eV wide. Within that stretch it comes nearest at 2.75 eV, where ε is 0.66 + 19i across c and −0.66 + 19i along c.", "The remaining notes are on the crystal's structure and ground state.", "The crystal's relaxation began in space group F-43m with 6 atoms in the primitive cell, and didn't keep that symmetry."]}, "run_times": {"this_property": ["r²SCAN single point with independent-particle optics (6 atoms, 1,024 k-points, 105 bands, k·p interpolation between the k-points, spin-polarised): 3.2 min on 4 vCPUs (AMD EPYC)."]}}